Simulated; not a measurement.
{"formula": "K3NaAg2As2", "space_group": "Pm", "property": "orbital make-up of the electronic states", "method": {"name": "r²SCAN+rVV10, with Löwdin's projections of the states", "program": "our DFT code", "known_error": "In our tests on 61 crystals, our DFT code and VASP agreed within 0.05 eV on a centre and 1 point on a share nine times in ten, but another choice of orbitals often changes a share by 10 to 60% of itself, and typically moves a centre by 0.1 eV, or by 0.3 for an early metal's d and 0.7 for a metal's p."}, "notes": ["Our DFT code projects the states on free atoms' orbitals, made orthogonal by Löwdin's method, and our own script averages over energy, so counts and shares are approximate.", "A shell's centre is the mean energy of the middle 80% of its filled states, over all its element's atoms, and its marks are the means around their 10% and 90% points. Its count includes its share of the bonds, so a formally empty shell has one too.", "Energies are from the valence-band top, and states are counted down to −12 eV, or −17 for K 3p, As 4s and As 4p. A shell may have gaps between its marks, so its centre is a mean and needn't be a level. Weight in a distant band can pull a mark far out, and the centre too.", "The shares of the highest filled and the lowest empty state are means over any states that are degenerate with them. Those within 0.3 eV can differ, since a flatter band nearby can outweigh that state.", "The remaining notes are on the crystal's structure and ground state.", "The gap in r²SCAN+rVV10 is typically 20 to 30% too narrow, by our tests."], "caution": "Some of these results are doubtful; see the notes after them.", "structure": {"cell": {"a": 6.102, "b": 5.834, "c": 6.33, "beta": 102.1}, "sites": [["K", "1a", 0, 0, 0], ["K", "1a", 0.3552, 0, 0.6667], ["K", "1b", 0.0794, 0.5, 0.371], ["Na", "1b", 0.7146, 0.5, 0.6973], ["Ag", "2c", 0.5435, 0.2495, 0.1943], ["As", "1a", 0.8046, 0, 0.4642], ["As", "1b", 0.2985, 0.5, 0.9134]], "relaxed_in": "r²SCAN+rVV10", "starting_structure": "a calculated one from the Open Quantum Materials Database"}, "values": {"filled_shells": {"K 3p": {"electrons_per_atom": 6.0, "centre_eV": -14.4, "lower_mark_eV": -14.6, "upper_mark_eV": -14.1}, "Ag 4d": {"electrons_per_atom": 9.8, "centre_eV": -4.08, "lower_mark_eV": -4.7, "upper_mark_eV": -3.3}, "As 4s": {"electrons_per_atom": 1.8, "centre_eV": -9.66, "lower_mark_eV": -10.0, "upper_mark_eV": -6.7}, "As 4p": {"electrons_per_atom": 4.5, "centre_eV": -1.1, "lower_mark_eV": -3.6, "upper_mark_eV": -0.3}}, "shares_within_0.3_eV_of_the_valence_band_top_percent": {"As 4p": 80, "Ag 4d": 9, "the rest": 11}, "shares_within_0.3_eV_of_the_conduction_band_bottom_percent": {"As 4p": 10, "As 4s": 6, "Ag 4d": 2, "the rest": 82}, "shares_of_the_highest_filled_state_percent": {"As 4p": 86, "Ag 4d": 8, "the rest": 7}, "shares_of_the_lowest_empty_state_percent": {"As 4s": 8, "As 4p": 6, "Ag 4d": 3, "the rest": 82}}, "ground_state": {"method": "r²SCAN+rVV10", "program": "our DFT code", "energy_above_hull_meV_per_atom": 18, "magnetic_order": "none"}, "notes_on_the_results": {"notes": ["The highest energy at which K 3p holds most of the states is −14.10 eV, and the next band begins 3.90 eV above that.", "The rest of the states lies in shells that aren't named, such as most elements' outer s, or in no orbital, as between the atoms. At the conduction-band bottom it is so large that the named shells are a poor description. Most metals' empty p shells aren't projected on, so their neighbours' counts and shares take in part of that weight."]}, "run_times": {"this_property": ["Our DFT code, r²SCAN+rVV10 single point with density of states (8 atoms, 100 k-points, 900-point k-mesh for the density of states): 68 s on 16 vCPUs (Intel Xeon)."]}}